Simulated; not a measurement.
{"formula": "VGeAs", "space_group": "P4/nmm", "property": "orbital make-up of the electronic states", "method": {"name": "r²SCAN, with Löwdin's projections of the states", "program": "our DFT code", "known_error": "In our tests on 61 crystals, our DFT code and VASP agreed within 0.05 eV on a centre and 1 point on a share nine times in ten, but another choice of orbitals often changes a share by 10 to 60% of itself, and typically moves a centre by 0.1 eV, or by 0.3 for an early metal's d and 0.7 for a metal's p."}, "notes": ["Our DFT code projects the states on free atoms' orbitals, made orthogonal by Löwdin's method, and our own script averages over energy, so counts and shares are approximate.", "A shell's centre is the mean energy of the middle 80% of its filled states, over all its element's atoms, and its marks are the means around their 10% and 90% points. Its count includes its share of the bonds, so a formally empty shell has one too.", "Energies are from the Fermi level, and states are counted down to −17 eV. A shell may have gaps between its marks, so its centre is a mean and needn't be a level. Weight in a distant band can pull a mark far out, and the centre too.", "Densities of states are of both spins, and are converged to about 5%, except beside narrow peaks and in dips. Those at the Fermi level are averaged over about 0.1 eV, so beside a steep edge they take in its tail.", "The rest of the states lies in shells that aren't named, such as most elements' outer s, or in no orbital, as between the atoms. Most metals' empty p shells aren't projected on, so their neighbours' counts and shares take in part of that weight."], "structure": {"origin_choice": 2, "cell": {"a": 3.482, "c": 7.522}, "sites": [["V", "2c", 0.25, 0.25, 0.2606], ["Ge", "2a", 0.75, 0.25, 0], ["As", "2c", 0.25, 0.25, 0.6091]], "relaxed_in": "r²SCAN", "starting_structure": "a calculated one from the Alexandria database"}, "values": {"filled_shells": {"V 3d": {"electrons_per_atom": 4.1, "centre_eV": -2.02, "lower_mark_eV": -5.5, "upper_mark_eV": -0.5}, "Ge 4s": {"electrons_per_atom": 1.3, "centre_eV": -9.65, "lower_mark_eV": -13.5, "upper_mark_eV": -4.1}, "Ge 4p": {"electrons_per_atom": 2.8, "centre_eV": null, "lower_mark_eV": null, "upper_mark_eV": -1.7}, "As 4s": {"electrons_per_atom": 1.7, "centre_eV": -11.29, "lower_mark_eV": -13.4, "upper_mark_eV": -6.9}, "As 4p": {"electrons_per_atom": 3.5, "centre_eV": -3.72, "lower_mark_eV": -7.2, "upper_mark_eV": -1.5}}, "states_at_the_fermi_level_per_eV_per_atom": 0.27, "mean_states_per_eV_per_atom_in_ranges_from_the_fermi_level": {"−1.5 to 0 eV": 0.45, "−0.3 to 0 eV": 0.34, "0 to 0.3 eV": 0.2, "0 to 1.5 eV": 0.81}, "shares_at_the_fermi_level_percent": {"V 3d": 79, "As 4p": 11, "Ge 4p": 5, "As 4s": 1, "Ge 4s": 1, "the rest": 3}, "states_at_the_fermi_level_per_eV_per_atom_of_its_element": {"V 3d": 0.65, "Ge 4s": 0.004, "Ge 4p": 0.043, "As 4s": 0.005, "As 4p": 0.092}}, "ground_state": {"method": "r²SCAN", "program": "our DFT code", "energy_above_hull_meV_per_atom": 164, "magnetic_order": "none"}, "notes_on_the_results": {"notes": ["Part of Ge 4p lies far down, among the s bands, which pull its lower mark down to −11.0 eV, and can pull its centre too, which comes out at −4.83 eV, so neither is given as a value.", "Within 1.5 eV of the Fermi level the density of states, per eV and atom and averaged over about 0.1 eV, is highest (1.81) at +1.10 eV. Within 1.5 eV of the Fermi level it is lowest (0.19) at +0.25 eV."]}, "run_times": {"this_property": ["Our DFT code, r²SCAN single point with density of states (6 atoms, 500 k-points, 3,249-point k-mesh for the density of states): 47 s on 4 vCPUs (Intel Xeon)."]}}